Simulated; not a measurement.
{"material": "NiAl(110) on SiO₂(001) (α-cristobalite structure)", "family": "metal films on ceramics with which they would react", "design": {"metal": "NiAl(110)", "substrate": "cristobalite-SiO2(001)"}, "interface": "NiAl(110) on SiO₂(001) (α-cristobalite structure)", "metal_structure": "caesium chloride", "model": "A clean film on a clean face, at 0 K. It is strained to a common cell with at least six of its atoms to a layer, and never to a smaller one or a multiple of that, even where the two lattices match, so it usually meets the face at many different sites. The work of adhesion is the work to part them, or twice the metal's surface energy if that is less. The contact angle follows from it by the Young–Dupré equation.", "method": "r²SCAN+rVV10 with PAW at 450 eV, in the DFT code. The learned potential PET-MAD searched for the face's reconstruction and the film's placing, and DFT relaxed the lowest that it found, with the ceramic's lower half held and the film's outer layers rigid. There is no dipole correction. The ceramic's surface energy is that of the lowest reconstruction that PET-MAD found in short searches of the face's smallest cell and of larger ones, by r²SCAN+rVV10, with its own PAW datasets and a smooth cutoff centred on 540 eV. It was relaxed on the slab's top, and the underside's share was taken off, so that the value is for a slab with it on both faces. A longer search might lower it. Each material's crystal, the ceramic's surface energy, the metal's and an insulator's band edges were calculated once beforehand, and aren't among this design's timed runs. The crystals and edges are from the DFT code, and a surface energy whose method isn't given above is from the DFT code.", "check_against_measurements": {"summary": "This method failed its check. On 45 pairs that would react, changes in the work of adhesion were 1.3 J/m² from those of liquid drops, mostly read at second hand, where 0.45 was allowed and predicting none gives 0.94. Under half of the large changes had the right sign. The drops' works were divided by 0.78, for temperature. A real drop lies on the products of its reaction, while this film lies on the unreacted crystal. The angle was not scored, and the height and any barrier are unchecked.", "properties": {}}, "warnings": ["The film is perfectly ordered, and none of its elements is let gather at a face. Its contact angle is only formal."], "caution": "Some of these results are doubtful; see the notes after them.", "work_of_adhesion_J_per_m2": null, "work_to_part_J_per_m2": null, "work_to_part_before_sides_relax_J_per_m2": null, "work_to_part_by_PET_MAD_J_per_m2": null, "given_back_as_sides_relax_J_per_m2": null, "contact_angle_degrees": null, "metal_surface_energy_J_per_m2": 2.0, "ceramic_surface_energy_mean_of_both_faces_J_per_m2": 0.92, "first_layer_above_highest_ceramic_atom_angstrom": 1.57, "first_layer_to_nearest_ceramic_atom": {"Al–O": {"least_angstrom": 1.79, "mean_angstrom": 2.1, "film_atoms": 6, "film_atoms_near_the_least": 5, "near_means_within_angstrom": 0.35}, "Al–Si": {"least_angstrom": 2.4, "mean_angstrom": 2.75, "film_atoms": 6, "film_atoms_near_the_least": 3, "near_means_within_angstrom": 0.35}, "Ni–O": {"least_angstrom": 2.09, "mean_angstrom": 2.77, "film_atoms": 6, "film_atoms_near_the_least": 2, "near_means_within_angstrom": 0.35}, "Ni–Si": {"least_angstrom": 2.17, "mean_angstrom": 2.86, "film_atoms": 6, "film_atoms_near_the_least": 2, "near_means_within_angstrom": 0.35}}, "in_the_top_angstrom_of_a_cell_of_the_bare_face": "2 O and 1 Si, for the reconstruction under the film", "area_angstrom2": 71.9, "film_principal_strains": [0.0495, -0.0105], "angle_as_laid_between_film_shortest_in_plane_bond_and_face_shortest_repeat_degrees": 0.0, "k_mesh": [5, 2, 1], "electron_barrier_with_HSE06_edges_eV": 3.08, "ceramic_HSE06_gap_on_its_mesh_eV": 7.63, "barrier_range_over_the_middle_atoms_eV": 0.31, "barrier_definition": "The bulk's HSE06 conduction edge, lined up on the electrostatic potential at the slab's middle atoms, less the slab's r²SCAN+rVV10 Fermi level. The range is the span of those atoms' line-ups. That span is between single sites of a thin, relaxed slab, and isn't the mean's error. In 173 test designs the innermost atoms alone moved the mean by at most about 0.25 eV.", "bulk_HSE06_and_r2SCAN_edges_seconds_on_16_CPUs": 22, "crystals": ["SiO₂ is indexed in P41212, with a = 4.897 Å, c = 6.746 Å, as DFT relaxed it. It started from the Crystallography Open Database's entry 9009686, which PET-MAD relaxed first.", "NiAl is indexed in Pm-3m, with a = 2.857 Å, as DFT relaxed it. It started from the Crystallography Open Database's entry 9008802, which PET-MAD relaxed first."], "structure_relaxed_by_PET_MAD": {"cell_angstrom": [[4.897, 0.0, 0.0], [0.0, 14.691, 0.0], [0.0, 0.0, 31.297]], "elements": ["O", "O", "O", "Si", "Si", "Si", "O", "O", "O", "O", "O", "O", "Si", "Si", "Si", "O", "O", "O", "O", "O", "O", "Si", "Si", "Si", "O", "O", "O", "O", "O", "O", "Si", "Si", "Si", "O", "O", "O", "O", "O", "O", "Si", "Si", "Si", "O", "O", "O", "O", "O", "O", "Si", "Si", "Si", "O", "O", "O", "O", "O", "O", "Si", "Si", "Si", "O", "O", "O", "O", "O", "O", "Si", "Si", "Si", "O", "O", "O", "Al", "Al", "Al", "Al", "Al", "Al", "Ni", "Ni", "Ni", "Ni", "Ni", "Ni", "Al", "Al", "Al", "Al", "Al", "Al", "Ni", "Ni", "Ni", "Ni", "Ni", "Ni", "Al", "Al", "Al", "Al", "Al", "Al", "Ni", "Ni", "Ni", "Ni", "Ni", "Ni", "Al", "Al", "Al", "Al", "Al", "Al", "Ni", "Ni", "Ni", "Ni", "Ni", "Ni"], "positions_angstrom": [[1.147, 1.602, 5.5], [1.147, 6.499, 5.5], [1.147, 11.396, 5.5], [1.541, 2.886, 6.191], [1.541, 7.783, 6.191], [1.541, 12.68, 6.191], [3.012, 3.51, 6.319], [3.012, 8.407, 6.319], [3.012, 13.304, 6.319], [0.602, 3.776, 7.143], [0.602, 8.673, 7.143], [0.602, 13.57, 7.143], [3.949, 3.969, 7.555], [3.949, 8.866, 7.555], [3.949, 13.763, 7.555], [3.718, 0.605, 7.981], [3.718, 5.502, 7.981], [3.718, 10.399, 7.981], [3.603, 3.058, 8.854], [3.603, 7.955, 8.854], [3.603, 12.852, 8.854], [3.369, 1.516, 9.265], [3.369, 6.412, 9.265], [3.369, 11.31, 9.265], [1.819, 1.313, 9.672], [1.819, 6.21, 9.672], [1.819, 11.106, 9.672], [4.269, 1.137, 10.552], [4.269, 6.034, 10.552], [4.269, 10.931, 10.552], [0.919, 0.921, 10.955], [0.919, 5.818, 10.955], [0.919, 10.715, 10.955], [1.147, 4.272, 11.356], [1.147, 9.169, 11.356], [1.147, 14.066, 11.356], [1.346, 1.825, 12.228], [1.283, 6.716, 12.246], [1.23, 11.628, 12.257], [1.46, 3.375, 12.669], [1.585, 8.256, 12.609], [1.415, 13.174, 12.681], [2.942, 3.771, 13.167], [3.151, 8.374, 12.996], [2.927, 13.375, 13.198], [0.488, 3.562, 13.948], [0.719, 8.722, 13.888], [0.473, 13.596, 13.93], [3.9, 3.916, 14.453], [4.054, 8.858, 14.244], [3.855, 13.7, 14.468], [3.535, 0.488, 15.037], [3.983, 5.424, 15.028], [3.648, 10.38, 14.591], [3.334, 2.982, 15.648], [3.833, 7.989, 15.585], [3.62, 12.704, 15.724], [3.02, 1.499, 16.17], [3.604, 6.511, 16.14], [3.326, 11.141, 15.976], [1.48, 1.238, 16.612], [2.05, 6.401, 16.529], [1.785, 10.942, 16.42], [3.867, 1.28, 17.587], [4.517, 6.312, 17.522], [4.243, 10.521, 17.165], [0.614, 0.923, 17.97], [1.25, 5.825, 17.81], [0.883, 10.507, 17.707], [1.208, 4.209, 17.795], [1.37, 9.026, 18.262], [0.601, 13.984, 18.283], [3.144, 16.288, 19.529], [4.423, 13.62, 19.696], [6.169, 18.582, 19.551], [2.635, 23.529, 19.599], [4.237, 21.128, 19.545], [6.207, 26.184, 19.882], [5.619, 16.356, 20.02], [2.071, 13.96, 19.89], [3.692, 18.676, 20.058], [5.052, 23.437, 19.899], [1.857, 21.057, 19.921], [3.73, 25.919, 19.899], [4.529, 17.462, 21.847], [6.167, 14.988, 21.862], [2.82, 19.92, 21.828], [4.496, 24.795, 21.808], [6.045, 22.365, 21.808], [2.879, 27.257, 21.772], [3.728, 15.025, 21.665], [5.318, 27.294, 21.799], [2.086, 17.467, 21.816], [3.584, 22.345, 21.716], [5.278, 19.912, 21.754], [2.044, 24.771, 21.755], [2.861, 16.237, 23.777], [4.493, 13.788, 23.777], [6.125, 18.686, 23.777], [2.861, 23.582, 23.777], [4.493, 21.134, 23.777], [6.125, 26.031, 23.777], [5.309, 16.237, 23.777], [2.045, 13.789, 23.777], [3.677, 18.686, 23.777], [5.309, 23.582, 23.777], [2.045, 21.134, 23.777], [3.677, 26.031, 23.777], [4.493, 17.461, 25.797], [6.126, 15.013, 25.797], [2.861, 19.91, 25.797], [4.493, 24.807, 25.797], [6.126, 22.358, 25.797], [2.861, 27.255, 25.797], [3.677, 15.013, 25.797], [5.309, 27.255, 25.797], [2.045, 17.461, 25.797], [3.677, 22.358, 25.797], [5.309, 19.91, 25.797], [2.045, 24.807, 25.797]]}, "structure_relaxed_by_DFT": {"cell_angstrom": [[4.897, 0.0, 0.0], [0.0, 14.691, 0.0], [0.0, 0.0, 31.297]], "elements": ["O", "O", "O", "Si", "Si", "Si", "O", "O", "O", "O", "O", "O", "Si", "Si", "Si", "O", "O", "O", "O", "O", "O", "Si", "Si", "Si", "O", "O", "O", "O", "O", "O", "Si", "Si", "Si", "O", "O", "O", "O", "O", "O", "Si", "Si", "Si", "O", "O", "O", "O", "O", "O", "Si", "Si", "Si", "O", "O", "O", "O", "O", "O", "Si", "Si", "Si", "O", "O", "O", "O", "O", "O", "Si", "Si", "Si", "O", "O", "O", "Al", "Al", "Al", "Al", "Al", "Al", "Ni", "Ni", "Ni", "Ni", "Ni", "Ni", "Al", "Al", "Al", "Al", "Al", "Al", "Ni", "Ni", "Ni", "Ni", "Ni", "Ni", "Al", "Al", "Al", "Al", "Al", "Al", "Ni", "Ni", "Ni", "Ni", "Ni", "Ni", "Al", "Al", "Al", "Al", "Al", "Al", "Ni", "Ni", "Ni", "Ni", "Ni", "Ni"], "positions_angstrom": [[1.147, 1.602, 5.5], [1.147, 6.499, 5.5], [1.147, 11.396, 5.5], [1.541, 2.886, 6.191], [1.541, 7.783, 6.191], [1.541, 12.68, 6.191], [3.012, 3.51, 6.319], [3.012, 8.407, 6.319], [3.012, 13.304, 6.319], [0.602, 3.776, 7.143], [0.602, 8.673, 7.143], [0.602, 13.57, 7.143], [3.949, 3.969, 7.555], [3.949, 8.866, 7.555], [3.949, 13.763, 7.555], [3.718, 0.605, 7.981], [3.718, 5.502, 7.981], [3.718, 10.399, 7.981], [3.603, 3.058, 8.854], [3.603, 7.955, 8.854], [3.603, 12.852, 8.854], [3.369, 1.516, 9.265], [3.369, 6.412, 9.265], [3.369, 11.31, 9.265], [1.819, 1.313, 9.672], [1.819, 6.21, 9.672], [1.819, 11.106, 9.672], [4.269, 1.137, 10.552], [4.269, 6.034, 10.552], [4.269, 10.931, 10.552], [0.919, 0.921, 10.955], [0.919, 5.818, 10.955], [0.919, 10.715, 10.955], [1.147, 4.272, 11.356], [1.147, 9.169, 11.356], [1.147, 14.066, 11.356], [1.365, 1.827, 12.216], [1.291, 6.719, 12.239], [1.231, 11.631, 12.251], [1.471, 3.375, 12.67], [1.597, 8.258, 12.613], [1.424, 13.177, 12.684], [2.955, 3.792, 13.142], [3.167, 8.377, 12.978], [2.945, 13.373, 13.171], [0.492, 3.544, 13.94], [0.732, 8.718, 13.888], [0.484, 13.619, 13.924], [3.906, 3.924, 14.442], [4.063, 8.863, 14.24], [3.858, 13.716, 14.456], [3.51, 0.506, 14.995], [4.021, 5.436, 14.998], [3.672, 10.39, 14.562], [3.302, 2.994, 15.615], [3.82, 7.988, 15.568], [3.62, 12.715, 15.698], [2.978, 1.507, 16.14], [3.62, 6.504, 16.131], [3.341, 11.148, 15.956], [1.433, 1.246, 16.556], [2.064, 6.352, 16.487], [1.799, 10.939, 16.367], [3.827, 1.296, 17.541], [4.54, 6.314, 17.502], [4.271, 10.541, 17.132], [0.572, 0.913, 17.928], [1.279, 5.807, 17.799], [0.918, 10.528, 17.684], [1.208, 4.188, 17.786], [1.383, 9.023, 18.196], [0.525, 13.967, 18.185], [3.125, 16.278, 19.534], [4.415, 13.625, 19.653], [6.161, 18.571, 19.545], [2.617, 23.493, 19.552], [4.238, 21.133, 19.534], [6.196, 26.165, 19.86], [5.611, 16.332, 19.969], [2.045, 13.918, 19.864], [3.692, 18.675, 20.018], [5.039, 23.476, 19.866], [1.845, 21.06, 19.888], [3.71, 25.914, 19.874], [4.544, 17.451, 21.792], [6.163, 14.996, 21.818], [2.808, 19.924, 21.776], [4.495, 24.805, 21.773], [6.032, 22.364, 21.76], [2.872, 27.26, 21.729], [3.727, 15.026, 21.632], [5.31, 27.314, 21.753], [2.106, 17.468, 21.773], [3.571, 22.356, 21.663], [5.258, 19.904, 21.714], [2.042, 24.751, 21.712], [2.858, 16.24, 23.722], [4.49, 13.792, 23.722], [6.122, 18.689, 23.722], [2.858, 23.586, 23.722], [4.49, 21.137, 23.722], [6.122, 26.034, 23.722], [5.306, 16.24, 23.722], [2.042, 13.792, 23.722], [3.674, 18.689, 23.722], [5.306, 23.586, 23.722], [2.042, 21.137, 23.722], [3.674, 26.034, 23.722], [4.49, 17.464, 25.742], [6.122, 15.016, 25.742], [2.858, 19.913, 25.742], [4.49, 24.81, 25.742], [6.122, 22.361, 25.742], [2.858, 27.258, 25.742], [3.674, 15.016, 25.742], [5.306, 27.258, 25.742], [2.042, 17.464, 25.742], [3.674, 22.361, 25.742], [5.306, 19.913, 25.742], [2.042, 24.81, 25.742]]}, "notes_on_the_results": {"warnings": ["The film wasn't laid on the reconstruction whose surface energy is given, but on a costlier one. On the lower one its height, its structure and any barrier could differ a good deal.", "By PET-MAD's energies of known phases, these two would react, by 0.23 eV an atom. This is their contact before any new phase has grown."], "why_null": "Values of work_of_adhesion_J_per_m2, work_to_part_J_per_m2, work_to_part_before_sides_relax_J_per_m2, work_to_part_by_PET_MAD_J_per_m2, given_back_as_sides_relax_J_per_m2 and contact_angle_degrees that aren't known to be sound are left out."}, "run_times": ["search of a film's placings with PET-MAD (120 atoms): 149 s on 16 vCPUs (AMD EPYC).", "r²SCAN+rVV10 relaxation of a slab, 5 runs (48 to 120 atoms): 46 to 655 s each on 16 vCPUs (Intel Xeon).", "r²SCAN+rVV10 levels of a slab (120 atoms): 65 s on 16 vCPUs (Intel Xeon)."]}